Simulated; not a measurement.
{"material": "amorphous As₃₉Ge₆Te₅₅", "nominal_atomic_percent": {"As": 39.0, "Ge": 6.0, "Te": 55.0}, "how_its_cells_were_made": "A learned potential (a NEP) cooled 6 melts of about 100 atoms (starting temperature 1200 K) at 0.7 K/ps, under 0.3 GPa, and another, PET-MAD, annealed them. VASP, in r²SCAN+rVV10 without spin, then relaxed each glass's atoms and volume at 0 K. The melts were cooled under a load, which was chosen to bring six trial glasses near their measured densities. So fast a quench leaves more disorder than a real glass has, and the composition may really crystallise or unmix.", "cell": "Number 3 of 6. One cell's values scatter about the glass's.", "atoms_in_the_cell": {"As": 38, "Ge": 6, "Te": 54}, "structure": {"method": "A learned potential's quench, last relaxed in r²SCAN+rVV10 by our DFT code.", "cubic_cell_side_angstrom": 14.572, "positions_angstrom": {"As": [[1.34, 5.59, 2.76], [7.2, 9.72, 9.67], [14.12, 0.64, 13.67], [14.01, 12.01, 13.24], [9.03, 1.15, 5.33], [3.18, 6.59, 10.26], [10.7, 4.69, 5.53], [1.12, 14.55, 4.22], [6.67, 6.4, 5.17], [7.04, 7.44, 8.73], [11.23, 2.77, 6.97], [8.46, 11.97, 5.8], [12.09, 4.11, 8.91], [13.97, 7.72, 10.49], [7.72, 6.3, 11.83], [13.8, 9.98, 9.53], [5.48, 2.76, 14.4], [2.44, 7.85, 2.16], [5.73, 0.71, 7.21], [6.8, 2.15, 5.31], [2.44, 8.81, 4.46], [3.04, 11.12, 3.66], [14.54, 8.87, 4.41], [7.96, 8.1, 6.5], [11.56, 7.89, 11.03], [11.88, 2.3, 2.46], [10.42, 1.76, 0.56], [11.55, 9.31, 0.03], [1.06, 12.43, 2.91], [5.59, 5.88, 13.11], [13.81, 13.88, 11.57], [14.15, 7.15, 6.19], [8.57, 6.46, 3.49], [4.1, 4.6, 11.52], [5.74, 13.77, 0.4], [3.55, 0.35, 4.34], [12.29, 9.22, 7.63], [14.5, 8.4, 12.86]], "Ge": [[12.93, 5.5, 4.69], [6.4, 1.15, 10.61], [1.75, 2.03, 7.76], [13.1, 1.74, 5.76], [9.91, 2.99, 3.82], [7.93, 14.08, 13.81]], "Te": [[10.27, 10.75, 8.41], [10.8, 0.02, 10.22], [10.77, 7.25, 8.6], [10.86, 8.42, 4.46], [14.39, 11.05, 5.92], [6.56, 10.14, 5.49], [5.07, 12.13, 12.03], [3.08, 0.91, 9.71], [4.64, 10.48, 9.8], [4.51, 7.3, 8.08], [11.58, 13.2, 8.01], [12.41, 6.74, 2.37], [7.47, 4.33, 6.69], [1.33, 2.55, 13.04], [9.47, 6.09, 13.86], [10.29, 13.74, 0.31], [3.48, 2.52, 5.85], [7.57, 8.0, 1.53], [7.48, 13.28, 7.9], [8.0, 4.12, 2.38], [5.6, 3.61, 9.65], [11.56, 11.03, 3.84], [11.73, 5.6, 12.29], [2.33, 13.58, 0.86], [1.42, 10.48, 12.28], [8.71, 1.5, 9.01], [3.78, 1.19, 13.11], [3.39, 4.01, 2.15], [9.8, 3.85, 10.22], [0.89, 4.4, 8.58], [1.78, 6.66, 13.54], [13.81, 2.72, 10.33], [7.72, 2.05, 12.9], [14.34, 5.17, 0.7], [13.08, 10.93, 1.52], [6.29, 11.73, 1.88], [1.18, 1.4, 1.98], [12.16, 0.12, 3.86], [7.83, 12.6, 11.67], [7.9, 8.95, 12.07], [4.27, 8.04, 12.22], [1.93, 6.08, 6.25], [9.24, 10.19, 0.93], [6.11, 1.31, 1.95], [7.97, 13.76, 3.85], [14.42, 0.25, 7.44], [0.04, 3.47, 4.53], [4.7, 6.55, 2.28], [11.81, 10.86, 12.41], [1.41, 10.09, 8.04], [12.11, 2.29, 13.13], [4.42, 13.27, 6.17], [1.46, 13.29, 10.17], [3.85, 10.47, 1.24]]}}, "density": {"method": "The volume that VASP's r²SCAN+rVV10 gave after the learned potential's quench.", "known_error": "It was about 4% under the measured density in 32 chalcogenide glasses and films.", "g_per_cm3": 5.46}, "thermal_conductivity": {"method": "Calculated by the harmonic theory of Allen and Feldman, in r²SCAN+rVV10 without spin, by our plane-wave PAW DFT code. That relaxed the cell's atoms again at its volume, to 0.003 eV/Å, and found its force constants by perturbation theory, at 300 eV and Γ. They were interpolated to 4×4×4 wavevectors. The long-ranged forces of the Born charges are left out in this cell, and the levels there are smeared by 0.05 eV. A mode's diffusivity sums its couplings to the others by the heat flux, and we gave that sum's delta function a Gaussian's standard deviation of 0.31 meV, which is four spacings of the lower half of the modes. The modes have Bose–Einstein statistics, and the structure is frozen at every temperature. Anharmonicity, the long free paths of sound waves, any electrons' heat and a film's interfaces are left out.", "known_error": "It usually reads low, and it failed its check on changes. For about 35 chalcogenide glasses and films at room temperature, it gave a median of about 0.75 of the measured value, and 0.6 to 1.15 for eight in ten. Most bulk selenides read about 0.7, as did Ge₂Sb₂Te₅, the best-measured film, while one laboratory's films and two Te-rich glasses mostly read high. It followed the changes among bulk Ge–Ga–Se glasses, but among like tellurides it did worse than assuming none. Other temperatures are unchecked, and many such glasses soften or crystallise below 600 K.", "at_300_k_w_per_m_k": 0.151, "along_x_y_and_z_at_300_k_w_per_m_k": [0.145, 0.157, 0.152], "by_temperature_w_per_m_k": {"100 K": 0.142, "150 K": 0.147, "200 K": 0.15, "250 K": 0.151, "300 K": 0.151, "400 K": 0.152, "500 K": 0.152, "600 K": 0.153}, "notes_on_the_results": {"cautions": ["Its response to a field was very uneven, or off by over 10% by the program's estimate, so it was run again without the field."]}}, "run_times": ["r²SCAN+rVV10 relaxation, perturbation theory with a field and Allen–Feldman sums in our DFT code (98 atoms): 1,026 s on 16 vCPUs (AMD EPYC).", "r²SCAN+rVV10 relaxation, perturbation theory and Allen–Feldman sums in our DFT code (98 atoms): 928 s on 16 vCPUs (AMD EPYC)."]}